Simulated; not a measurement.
{"formula": "Ni4PdCu4", "space_group": "I4/mmm", "property": "magnetic ground state among collinear orders", "method": {"name": "r²SCAN", "program": "dft", "known_error": "On metals of V to Ni other than oxides and halides in our tests, it told rightly whether a magnet has a net moment or is an antiferromagnet in 82 of 96, made strong magnets' net moments 14% too large on average, and gave moments to 13 of 22 that have no magnetic order. Its competing phases and elements may have used any of our builds. Put on one zero, their energies agreed within 0.13 meV per atom in nine of ten, but about one magnetic run in fifty ended in another state."}, "notes": ["The moments are spins alone, and a site's is that within a sphere whose radius is about 0.4 of its atom's shortest bond.", "Plain r²SCAN's moments in the antiferromagnetic metals that we tested were about right where the measured ones are large, but 1 to 2 μB too high where those are about 2 μB or less. Plain r²SCAN also gives moments, small or large, to many metals that have no magnetic order."], "caution": "Some of these results are doubtful; see the notes after them.", "structure": {"cell": {"a": 7.579, "c": 3.587}, "sites": [["Ni", "8i", 0.3437, 0, 0], ["Pd", "2a", 0, 0, 0], ["Cu", "8h", 0.3286, 0.3286, 0]], "relaxed_in": "r²SCAN", "starting_structure": "a calculated one from the Alexandria database"}, "values": {"magnetic_order": "antiferromagnetic", "kind_of_order_is_decided_in_this_method": false, "net_moment_μB_per_formula_unit": 0.0, "site_moments_μB": {"Ni": [0.59, -0.59]}, "list_of_orders": [{"order": "the ground state's order (spins opposed in none of the Ni–Ni pairs at 2.37 Å, none at 3.58 Å and half at 3.69 Å)", "energy_meV_per_magnetic_atom": -2.3}, {"order": "parallel spins", "energy_meV_per_magnetic_atom": 0}, {"order": "spins opposed in none of the Ni–Ni pairs at 2.37 Å, none at 3.58 Å and all at 3.69 Å", "energy_meV_per_magnetic_atom": 0.5}, {"order": "spins opposed in none of the Ni–Ni pairs at 2.37 Å, half at 3.58 Å and all at 3.69 Å (0.6 μB on only 3/4 of the Ni)", "energy_meV_per_magnetic_atom": 13.6}, {"order": "spins opposed in all of the Ni–Ni pairs at 2.37 Å and all at 3.58 Å (0.4 μB on only half of the Ni)", "energy_meV_per_magnetic_atom": 33}]}, "ground_state": {"method": "r²SCAN", "program": "dft", "energy_above_hull_meV_per_atom": 78}, "notes_on_the_results": {"notes": ["By their coarse meshes of k-points, the list's energies can be several meV off.", "The magnetic order is undecided, since the lowest states are too close to rank with confidence. One of them has a net moment of 2.1 μB per formula unit, and the values are for another. Spins are parallel out to 3.59 Å, and opposed in half of the Ni–Ni pairs at 3.68 Å and in none at 4.30 Å. The spins form (110) layers 1.7 to 3.7 Å apart, two up and two down.", "This is the lowest state found from 15 collinear starts. The list's distances and energies, per Ni, are from rougher runs with fewer k-points, on the structure relaxed from parallel spins. With the two compared states relaxed and with the full k-points, this state lies 2.5 meV per Ni below parallel spins. The list leaves out further states, from +32 up."]}}